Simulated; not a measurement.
{"formula": "ZnMn2Te4", "space_group": "Fd-3m", "property": "surface energy and work function", "of": {"face": "(1 0 0)", "terminations": ["half a plane of Zn, with 2 Te at 1.35 Å beneath it as cut", "half a plane of Zn, with 2 Te at 1.35 Å beneath it as cut"]}, "method": {"name": "r²SCAN+rVV10 on a slab", "program": "dft", "known_error": "In our r²SCAN tests on four faces of Fe and Ni, work functions were 0.25 to 1.0 eV too low, and Fe's mean surface energy matched measurement; other magnets' are untested."}, "notes": ["The slab was started in the crystal's magnetic order, and no other was tried at the face.", "The surface stress is rough: in our test on one face of a metal, it went from 0.8 to 1.9 N/m with the mesh and the thickness.", "The moments are sizes, for each element's outermost atoms, however deep those lie. Each is within a sphere whose radius is about 0.4 of its atom's shortest bond, so a change in that bond at the face changes the value by that alone.", "The cut leaves half of one plane on each side, and a face that ends in a whole plane can have very different values.", "The cut breaks 6.1 Mn–Te (2.79 Å) and 3.0 Zn–Te (2.62 Å) bonds per nm², for the two new faces together.", "The slab's two sides end in the same planes, but their atoms may lie differently, so its energy and stress are their means, and any pair of numbers has one for each.", "The slab is bare and stoichiometric. A learned potential (PET-OMat) chose its cut and starting positions, from which r²SCAN+rVV10 relaxed it, with its middle held. A reconstruction may have been missed, and no other thickness was tried.", "The values leave out spin–orbit coupling.", "The remaining notes are on the crystal's structure and ground state.", "r²SCAN+rVV10 can give a metal moments that are too large, or that the real one lacks, and can choose the wrong order."], "caution": "Some of these results are doubtful; see the notes after them.", "values": {"mean_surface_energy_J_per_m2": 0.47, "work_function_eV": [5.19, 5.21], "mean_tensile_surface_stress_averaged_over_directions_N_per_m": 1.3, "outer_atoms_move_out_from_slab_middle_A": [{"Zn": -2.29}, {"Zn": -2.28}], "moment_within_spheres_of_topmost_atoms_μB": [{"Mn": 4.03}, {"Mn": 4.02}], "their_moment_within_spheres_in_the_crystal_μB": [{"Mn": 4.1}, {"Mn": 4.1}]}, "structure": {"origin_choice": 2, "cell": {"a": 11.463}, "sites": [["Zn", "8a", 0.125, 0.125, 0.125], ["Mn", "16d", 0.5, 0.5, 0.5], ["Te", "32e", 0.2571, 0.2571, 0.2571]], "relaxed_in": "r²SCAN+rVV10", "starting_structure": "a calculated one from the Materials Project", "slab": {"atoms": 56, "thickness_A": 11.5, "surface_cell": {"a": 8.11, "b": 16.21, "gamma": 90.0}}}, "ground_state": {"method": "r²SCAN+rVV10", "program": "dft", "energy_above_hull_meV_per_atom": 38, "magnetic_order": "ferromagnetic"}, "notes_on_the_results": {"notes": ["Relaxing forms new Zn–Te bonds of 2.83 Å in place of severed ones.", "It moves Zn atoms by up to 2.3 Å, so the values are of a face that has rearranged, and may no longer end as it was cut.", "Another cut of this face gives 0.49 J/m², as the mean of its two sides.", "The remaining notes are on the crystal's structure and ground state.", "The Mn ions lie on a symmetry axis and, by a rough count from the net moment, may have their d level partly filled, and no run started from a Jahn–Teller distortion that alternates from ion to ion. So r²SCAN+rVV10 could have missed a gap that needs such a distortion, or an order of the orbitals or charges."]}, "run_times": {"this_property": ["The learned potential PET-OMat, first guess at the structure, which DFT may not use (14 atoms): 13 s on 4 vCPUs (Intel Xeon).", "The learned potential PET-OMat, screening and relaxations of candidate slabs, 3 runs (at most 96 atoms): from 90 s (1 face) to 3.9 min (8 faces) on 16 vCPUs (AMD EPYC), summing to 7.6 min.", "r²SCAN+rVV10 relaxation in a fixed cell, 6 runs (spin-polarised, cell with vacuum): from 52 s (28 atoms, 25 k-points, 4 steps) to 3.9 min (56 atoms, 15 k-points, 5 steps) on 16 vCPUs (AMD EPYC), summing to 16 min.", "r²SCAN+rVV10 single point, 11 runs (spin-polarised): from 57 s (28 atoms, 49 k-points, cell with vacuum) to 5.2 min (56 atoms, 28 k-points, cell with vacuum) on 16 vCPUs (AMD EPYC), summing to 27 min.", "Together these used 13 vCPU-hours.", "These runs were for 6 cuts of its faces together."]}}